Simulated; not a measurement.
{"formula": "Sc2Mg2Cu2AuZn", "space_group": "P-4m2", "property": "Mössbauer parameters", "of": {"nucleus": "197Au"}, "method": {"name": "r²SCAN", "program": "dft", "known_error": "Those of linear gold(I) were 11 to 38% too small, and those of square-planar gold(III) up to 1.9 mm/s off, most of all where the measured one is near zero."}, "notes": ["Spin–orbit coupling is left out, which can move the gradients at and beside Au. In our tests it moved some heavy elements' by next to nothing, and Bi's in Bi₂Se₃ by over half.", "The line was fitted to shifts from −1.47 to +2.45 mm/s, so one outside that range may be further off."], "structure": {"cell": {"a": 4.575, "c": 6.485}, "sites": [["Sc", "2g", 0, 0.5, 0.2514], ["Mg", "2g", 0, 0.5, 0.7481], ["Cu", "1a", 0, 0, 0], ["Cu", "1c", 0.5, 0.5, 0.5], ["Au", "1b", 0.5, 0.5, 0], ["Zn", "1d", 0, 0, 0.5]], "relaxed_in": "r²SCAN", "starting_structure": "a calculated one from the Open Quantum Materials Database"}, "values": {"sites": {"Au": {"isomer_shift_mm_per_s": null, "quadrupole_splitting_mm_per_s": 0.08, "Vzz_1e21_V_per_m2": 0.75, "asymmetry": 0, "Vzz_axis": "along c"}}}, "ground_state": {"method": "r²SCAN", "program": "dft", "energy_above_hull_meV_per_atom": 37, "magnetic_order": "none"}, "notes_on_the_results": {"notes": ["The parameters are for atoms at rest. Velocities are for the γ ray of 77.3 keV. The splitting has the sign of eQVzz, for the ground level's tabulated quadrupole moment Q of +547 mb (Stone, IAEA, INDC(NDS)-0833, 2021).", "At Au the isomer shift comes out as +5.86 mm/s.", "At Au, a coarser mesh of k-points changes the quadrupole splitting by 0.01 mm/s.", "By Löwdin's projections in the DFT code, Au's d orbitals hold 9.67 electrons, and dxy + dx²−y² − (dxz + dyz)/2 − dz² is 0.00, with z along the axis of Vzz. These counts move charge from anions to cations, so they compare only between sites with like neighbours, and to about 0.03 electron. A positive imbalance makes Vzz more positive, but uneven p orbitals, which aren't counted, often outweigh it.", "The isomer shift is against a source in Pt, from the density at the nucleus by a straight line that is fitted to the measured shifts of 12 sites. It misses those by nearly a fifth of their range, so the shift isn't given as a value."]}, "run_times": {"this_property": ["r²SCAN single point with electric field gradients (8 atoms, 2,916 k-points): 2.5 min on 4 vCPUs (Intel Xeon).", "r²SCAN single point with electric field gradients on a coarser k-mesh as a check (8 atoms, 1,372 k-points): 27 s on 4 vCPUs (Intel Xeon).", "r²SCAN single point (8 atoms, 640 k-points): 44 s on 4 vCPUs (AMD EPYC).", "Together these used 15 vCPU-minutes."]}}